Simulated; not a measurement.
{"guest": "H", "face": "tetragonal MoSi₂(110)", "about": "H on the face and between the atoms under it. That bears on whether it gathers at the face of a growing film of MoSi2, or is buried in it. The face was cut from the crystal with a = 3.22, c = 7.87 Å, with Mo and Si outermost.", "coverage": "5 H atoms in the cell, or 9.3 on each nm². One goes under the face while the others stay on their sites.", "method": "Plane-wave PAW DFT in VASP 6.6.1, with its usual datasets at 450 eV. rev-vdW-DF2 made the structures, from the proposals of the learned potential PET-MAD. RPBE, BEEF-vdW and r²SCAN+rVV10 are single points on those, with all lengths scaled to each one's own lattice. The face is an ideal one, in a small cell with no other defect, and energies are electronic unless they say otherwise. The slab is Mo18Si36, 11.4 Å thick with its lowest 18 atoms held, in a cell of 0.54 nm² by 24.9 Å. Its k-mesh is 3×3 for structures and 5×5 for energies, which are extrapolated from a Gaussian smearing of 0.2 eV, and have a dipole correction. The slab's runs have no spin, and each state was tested for a magnet from one start in rev-vdW-DF2. Against rev-vdW-DF2's, lengths are +0.5% in RPBE, +0.0% in BEEF-vdW, -0.5% in r²SCAN+rVV10. A depth is measured from the surface that a ball of radius 4 Å traces as it rolls over the film's nuclei. An atom is on the face where that is negative, shallow down to 2.15 Å, and deep from there to 4.3 Å.", "search": "PET-MAD relaxed 64 layers on the lone atom's sites, and DFT 3 of them. The layer is the lowest whose atoms all stay apart and on the face. The atom that goes under is PET-MAD's most weakly bound, among those whose removal moves no other by over 0.9 Å, if there are any. PET-MAD relaxed 480 starts of that atom, on the face and under it, and found 107 minima that leave the other atoms on their sites. DFT relaxed the lowest few of each zone, and also started in up to three shallow holes where PET-MAD has no minimum. A zone's state is the lowest that ended there. Any structure in which whole planes of the film had slid was set aside, even if lower, since these values are for the unfaulted film. PET-MAD then tried 96 bands between near minima, and 48 pushes of the atom. A top is the highest saddle that DFT converged on the lowest route that was found between two states, and was followed down on both sides. A route may begin at any site on the face whose depth is less than −0.8 Å, since moves along the face are taken to be easier. A lower state or route may exist, and a hop this near the face needn't have the bulk's barrier.", "known_errors": ["Our check against measurements, mostly quoted ones, had only lone atoms in pure metals, with no halogen and only two on a lattice site. It added the interstitials' zero-point energies. For the deepest H's energy against the enthalpy of solution in the bulk, in 14 cases (H), rev-vdW-DF2 was off by a mean 0.11 eV (24% of their mean size), and by 21% in the changes between them, which met our mark. The first figure is 42% in RPBE, 52% in BEEF-vdW and 23% in r²SCAN+rVV10. For the face's state against the deepest, beside the enthalpy of segregation, in 15 cases (C, S, Si and H), rev-vdW-DF2 was off by a mean 0.29 eV (23% of their mean size), and by 56% in the changes between them, which missed our mark. The first figure is 25% in RPBE, 25% in BEEF-vdW and 30% in r²SCAN+rVV10. Those on a lattice site were off by 0.70 eV (50%) and 0.75 eV (79%), against measurements that we had marked beforehand as weak.", "For the barriers against measured ones, most of which are of diffusion in the bulk and were set beside the inner hop's, in 15 cases (C, H, N and O), rev-vdW-DF2 was off by a mean 0.24 eV (18% of their mean size), and by 34% in the changes between them, which missed our mark. The first figure is 17% in RPBE, 19% in BEEF-vdW and 19% in r²SCAN+rVV10.", "In random samples, the differences between a case's states and tops moved by a mean 0.01 eV (1% of their mean size) and at most 0.10 eV, in 174 cases, with two more k-points each way in rev-vdW-DF2. Lone atoms' formation energies then moved by a mean 0.01 eV (1% of their mean size) and at most 0.14 eV, in 171 cases. The Bader charges' grid wasn't tested.", "Our DFT code, a second code with its own datasets, differed on the energies between states and tops by a mean 0.02 eV (1% of their mean size) and at most 0.14 eV, in 122 cases, and in r²SCAN+rVV10 by a mean 0.02 eV (1% of their mean size) and at most 0.15 eV, in 122 cases. It didn't repeat the formation energies.", "On lattice sites, a larger slab moved those differences in rev-vdW-DF2 by a mean 0.11 eV (13% of their mean size) and at most 0.53 eV, in 18 cases, and the formation energies by a mean 0.09 eV (5% of their mean size) and at most 0.59 eV, in 20 cases.", "Between the atoms, a larger slab moved those differences in rev-vdW-DF2 by a mean 0.08 eV (4% of their mean size) and at most 0.37 eV, in 9 cases, and the formation energies by a mean 0.05 eV (4% of their mean size) and at most 0.20 eV, in 9 cases.", "With three times the starts, on the same potential, 1 of 119 states and 1 of 15 tops were new or over 0.05 eV lower."], "states": {"on the face": {"mean_formation_energy_eV": {"from": "½ H2, in the gas", "rev-vdW-DF2": -0.3, "RPBE": -0.15, "BEEF-vdW": -0.13, "r²SCAN+rVV10": -0.32, "range": "0.19 eV, 84% of their mean size", "signs": "agree"}, "in_rev-vdW-DF2": {"depth_Å": -1.45, "height_over_the_clean_face's_outermost_atoms_Å": 1.19, "nearest_neighbours_Å": {"Si": [1.79], "Mo": [1.82], "H": [2.05]}, "nearest_other_guest_Å": 2.05, "bader_charge_e": -0.43, "largest_move_of_a_film_atom_Å": 0.1, "strain_energy_of_the_film_without_its_guests_on_the_structures_mesh_eV": 0.16, "wavenumbers_cm-1": "563 843 1499", "it_and_its_neighbours_Å": "H 0.00 0.00 1.19; Si -0.44 -1.26 0.00; Mo 0.80 1.08 -0.04; H 1.12 1.68 1.57; H 0.84 -3.50 1.67; H -2.27 -0.15 1.19; H -3.39 -1.82 1.57"}}, "shallow": {"energy_over_that_on_the_face_eV": {"rev-vdW-DF2": 1.06, "RPBE": 1.1, "BEEF-vdW": 1.12, "r²SCAN+rVV10": 1.15, "range": "0.09 eV, 8% of their mean size", "signs": "agree"}, "in_rev-vdW-DF2": {"depth_Å": 0.56, "height_over_the_clean_face's_outermost_atoms_Å": -0.7, "nearest_neighbours_Å": {"Si": [1.72, 1.76], "Mo": [1.76]}, "nearest_other_guest_Å": 2.47, "bader_charge_e": -0.58, "largest_move_of_a_film_atom_Å": 0.54, "strain_energy_of_the_film_without_its_guests_on_the_structures_mesh_eV": 0.68, "wavenumbers_cm-1": "587 1196 1554", "it_and_its_neighbours_Å": "H 0.00 0.00 -0.70; Si 0.14 -0.31 -2.39; Si -0.73 1.17 0.40; Mo 0.80 -1.43 -0.05; H -3.59 0.82 1.65; H 0.89 3.23 1.70; H 1.57 -0.31 1.19; H 0.55 -2.08 1.56"}}, "deep": {"energy_over_that_on_the_face_eV": {"rev-vdW-DF2": 1.23, "RPBE": 1.26, "BEEF-vdW": 1.28, "r²SCAN+rVV10": 1.31, "range": "0.08 eV, 6% of their mean size", "signs": "agree"}, "in_rev-vdW-DF2": {"depth_Å": 3.11, "height_over_the_clean_face's_outermost_atoms_Å": -3.36, "nearest_neighbours_Å": {"Si": [1.79, 1.87], "Mo": [1.84, 1.85]}, "nearest_other_guest_Å": 4.86, "bader_charge_e": -0.53, "largest_move_of_a_film_atom_Å": 0.22, "strain_energy_of_the_film_without_its_guests_on_the_structures_mesh_eV": 0.41, "wavenumbers_cm-1": "864 1138 1328", "it_and_its_neighbours_Å": "H 0.00 0.00 -3.36; Si -0.77 -0.99 -2.07; Mo 0.60 1.37 -2.29; Mo -1.38 0.25 -4.57; Si 1.34 0.28 -4.62; H 2.22 2.43 1.67; H 2.88 -2.02 1.69; H -0.59 1.18 1.32; H -2.12 -0.69 1.33"}}}, "barriers": {"rates": "By transition-state theory for one atom, at kT/h over the highest in free energy of the top and the two states, with no tunnelling or count of equivalent paths. Only that atom vibrates, harmonically and as in rev-vdW-DF2, with modes under 50 cm⁻¹ raised to that. At a top it has the two modes across its own motion.", "°C": [200, 300, 400], "from the face to the shallow state": {"route": "PET-MAD's route has 1 saddle. DFT tried the tops of 3 routes.", "inward": {"barrier_eV": {"rev-vdW-DF2": 1.29, "RPBE": 1.31, "BEEF-vdW": 1.35, "r²SCAN+rVV10": 1.4, "range": "0.11 eV, 8% of their mean size"}, "rev-vdW-DF2_zero_point_change_to_the_top_eV": -0.02, "rev-vdW-DF2_prefactor_at_300_°C_per_s": "9.1e+12", "log10_rate_constant_per_s": {"rev-vdW-DF2": [-0.7, 1.7, 3.4], "RPBE": [-0.9, 1.6, 3.3], "BEEF-vdW": [-1.3, 1.2, 3.0], "r²SCAN+rVV10": [-1.8, 0.8, 2.6], "range": [1.1, 0.9, 0.8]}}, "outward": {"barrier_eV": {"rev-vdW-DF2": 0.23, "RPBE": 0.22, "BEEF-vdW": 0.24, "r²SCAN+rVV10": 0.25, "range": "0.03 eV, 13% of their mean size"}, "rev-vdW-DF2_zero_point_change_to_the_top_eV": -0.04, "rev-vdW-DF2_prefactor_at_300_°C_per_s": "1.0e+13", "log10_rate_constant_per_s": {"rev-vdW-DF2": [10.9, 11.3, 11.6], "RPBE": [11.1, 11.5, 11.8], "BEEF-vdW": [10.9, 11.3, 11.6], "r²SCAN+rVV10": [10.7, 11.2, 11.5], "range": [0.4, 0.3, 0.3]}}, "top_in_rev-vdW-DF2": {"depth_Å": -0.08, "height_over_the_clean_face's_outermost_atoms_Å": -0.19, "nearest_neighbours_Å": {"Si": [1.7, 1.84], "Mo": [1.73]}, "nearest_other_guest_Å": 2.46, "bader_charge_e": -0.56, "largest_move_of_a_film_atom_Å": 0.53, "strain_energy_of_the_film_without_its_guests_on_the_structures_mesh_eV": 0.64, "wavenumbers_cm-1": "786 1870", "it_and_its_neighbours_Å": "H 0.00 0.00 -0.19; Si -0.24 1.60 0.34; Mo 1.33 -1.09 -0.09; Si -1.45 -1.11 0.01; H -3.11 1.10 1.65; H 1.37 3.58 1.68; H 2.03 -0.01 1.21; H 0.64 -1.84 1.38"}, "minima_on_its_two_sides_in_rev-vdW-DF2": {"outer": {"is": "on the face", "depth_Å": -1.43, "eV_against_the_top_on_the_structures_mesh": -1.07}, "inner": {"is": "shallow", "depth_Å": 0.56, "eV_against_the_top_on_the_structures_mesh": -0.24}}}, "from the shallow state to the deep state": {"route": "PET-MAD's route has 12 saddles, of which DFT tried the highest 4.", "inward": {"barrier_eV": {"rev-vdW-DF2": 0.6, "RPBE": 0.59, "BEEF-vdW": 0.6, "r²SCAN+rVV10": 0.61, "range": "0.02 eV, 3% of their mean size"}, "rev-vdW-DF2_zero_point_change_to_the_top_eV": 0.0, "rev-vdW-DF2_prefactor_at_300_°C_per_s": "8.8e+12", "log10_rate_constant_per_s": {"rev-vdW-DF2": [6.5, 7.6, 8.5], "RPBE": [6.6, 7.7, 8.5], "BEEF-vdW": [6.5, 7.7, 8.5], "r²SCAN+rVV10": [6.4, 7.6, 8.4], "range": [0.2, 0.1, 0.1]}}, "outward": {"barrier_eV": {"rev-vdW-DF2": 0.43, "RPBE": 0.43, "BEEF-vdW": 0.43, "r²SCAN+rVV10": 0.44, "range": "0.01 eV, 2% of their mean size"}, "rev-vdW-DF2_zero_point_change_to_the_top_eV": 0.0, "rev-vdW-DF2_prefactor_at_300_°C_per_s": "9.9e+12", "log10_rate_constant_per_s": {"rev-vdW-DF2": [8.4, 9.2, 9.8], "RPBE": [8.3, 9.2, 9.8], "BEEF-vdW": [8.3, 9.2, 9.8], "r²SCAN+rVV10": [8.2, 9.1, 9.7], "range": [0.2, 0.1, 0.1]}}, "top_in_rev-vdW-DF2": {"depth_Å": 2.07, "height_over_the_clean_face's_outermost_atoms_Å": -2.25, "nearest_neighbours_Å": {"Si": [1.62, 1.63], "Mo": [1.71]}, "nearest_other_guest_Å": 3.71, "bader_charge_e": -0.71, "largest_move_of_a_film_atom_Å": 0.22, "strain_energy_of_the_film_without_its_guests_on_the_structures_mesh_eV": 0.56, "wavenumbers_cm-1": "1580 1817", "it_and_its_neighbours_Å": "H 0.00 0.00 -2.25; Si 0.17 1.61 -2.26; Si -1.34 -0.94 -2.23; Mo 1.49 -0.85 -2.31; H 3.29 0.26 1.69; H -0.11 2.54 1.67; H 0.22 -1.01 1.31; H -1.25 -2.88 1.31"}, "minima_on_its_two_sides_in_rev-vdW-DF2": {"outer": {"is": "shallow", "depth_Å": 0.87, "eV_against_the_top_on_the_structures_mesh": -0.6}, "inner": {"is": "deep", "depth_Å": 3.15, "eV_against_the_top_on_the_structures_mesh": -0.42}}}}, "doubts": ["Some of these results are doubtful; see the notes after them."], "notes_on_the_results": {"doubts": ["The state on the face isn't the lowest that was found. A structure with two guests bonded lies 0.12 eV lower, in rev-vdW-DF2 on the structures' mesh, and such structures weren't sought for themselves."]}, "run_times": ["rev-vdW-DF2 single points on a crystal at several volumes in VASP (3 atoms): 444 s on 16 vCPUs (AMD EPYC).", "RPBE single points on a crystal at several volumes in VASP (3 atoms): 72 s on 16 vCPUs (AMD EPYC).", "BEEF-vdW single points on a crystal at several volumes in VASP (3 atoms): 454 s on 16 vCPUs (AMD EPYC).", "r²SCAN+rVV10 single points on a crystal at several volumes in VASP (3 atoms): 568 s on 16 vCPUs (AMD EPYC).", "a search with the learned potential PET-MAD, 9 runs (54 to 59 atoms): 15 to 4,333 s each on 16 vCPUs (AMD EPYC, Intel Xeon).", "rev-vdW-DF2 relaxation of a slab in VASP, with the learned potential PET-MAD choosing the steps, 20 runs (54 to 59 atoms): 353 to 1,853 s each on 16 vCPUs (AMD EPYC, Intel Xeon).", "rev-vdW-DF2 single point on a slab in VASP, with Bader's charges by critic2, 11 runs (54 to 59 atoms): 416 to 818 s each on 16 vCPUs (AMD EPYC, Intel Xeon).", "RPBE, BEEF-vdW and r²SCAN+rVV10 single points on a slab in VASP, 6 runs (54 to 59 atoms): 1,778 to 3,231 s each on 16 vCPUs (AMD EPYC, Intel Xeon).", "rev-vdW-DF2 test for spin in VASP (54 atoms): 5,185 s on 16 vCPUs (AMD EPYC).", "rev-vdW-DF2 test for spin, force constants of a guest, and single point without it in VASP, 6 runs (59 atoms): 1,260 to 3,133 s each on 16 vCPUs (AMD EPYC, Intel Xeon).", "rev-vdW-DF2 search for a saddle in VASP, with the learned potential PET-MAD choosing the steps, 7 runs (59 atoms): 864 to 2,733 s each on 16 vCPUs (AMD EPYC, Intel Xeon).", "rev-vdW-DF2 relaxations from a saddle's two sides in VASP, with the learned potential PET-MAD choosing the steps, 2 runs (59 atoms): 1,407 to 1,989 s each on 16 vCPUs (AMD EPYC, Intel Xeon).", "rev-vdW-DF2 relaxation of a molecule, and its single points in four functionals, in VASP (2 atoms): 132 s on 16 vCPUs (AMD EPYC)."]}